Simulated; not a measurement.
{"formula": "YNi5", "space_group": "P6/mmm", "property": "optical response and colour of a metal", "method": {"name": "r²SCAN", "program": "dft", "known_error": "In our tests on 21 metals, its reflectance near 633 nm missed the measured one by 4 percentage points in the median, but by 19 to 28 in copper, TiN and AuAl₂, and in an earlier test by 38 in VN."}, "notes": ["The spectrum is that of independent particles, without local fields or spin–orbit coupling. The free electrons' damping isn't calculated, but taken as 0.1 eV. The transitions between bands are smeared by 0.1 eV, and their lifetimes, which would smooth peaks and dips, are left out.", "A reflectance is a flat surface's at normal incidence, and the colour is that of its mirror reflection in daylight. They and ε are means over polarisations. The film is free-standing and has that mean ε, and the sunlight is AM1.5G. The sphere is far smaller than the wavelength, and a value for a range is a mean over photon energy.", "These are the figures of the magnetic order that is given, and can change much with that order. The plasma energy and colour can be far off if the moments are false.", "The lowest plasmon is taken as the first energy at which ε₁ rises through zero with an ε₂ under 2, or under 5 if that zero is sharp. The strongest peak of energy loss can lie far higher. Over 8 eV ε₁ often grazes zero, so the plasmon can be many eV wide, and another zero could have counted. Its energy hasn't been tested against measurement.", "The remaining notes are on the crystal's structure and ground state.", "r²SCAN can give a metal moments that are too large, or that the real one lacks, and can choose the wrong order."], "structure": {"cell": {"a": 4.842, "c": 3.914}, "sites": [["Y", "1a", 0, 0, 0], ["Ni", "2c", "1/3", "2/3", 0], ["Ni", "3g", 0.5, 0, 0.5]], "relaxed_in": "r²SCAN", "starting_structure": "a measured one from the Crystallography Open Database"}, "values": {"unscreened_plasma_energy_of_free_electrons_eV": 4.41, "least_unscreened_plasma_energy_over_polarisations_eV": 4.18, "polarisation_of_plasmon_and_onset": "along c", "lowest_plasmon_eV": 8.09, "interband_onset_eV": null, "reflectance_percent": {"450 nm": 60, "550 nm": 60, "633 nm": 62, "650 nm": 62}, "permittivity_at_633_nm": {"ε1": -6.7, "ε2": 22}, "interband_ε2": {"0.5 eV": 78, "0.75 eV": 57, "1 eV": 44, "1.25 eV": 33, "1.5 eV": 28, "2 eV": 22, "3 eV": 11, "5 eV": 6.3}, "plasmonic_quality_−ε1/ε2_at_633_nm": 0.3, "colour_CIELAB": {"L*": 82, "a*": 1, "b*": 0, "C*": 1}, "sunlight_absorbed_by_an_opaque_piece_percent": 35, "daylight_through_a_10_nm_film_percent": 22, "width_of_hyperbolic_range_eV": 0.0, "absorption_of_a_small_sphere_in_water_um2_per_um3": {"400 to 700 nm": 16, "700 to 1350 nm": 4.2}, "mean_interband_ε2_from_800_to_2500_nm": 45}, "ground_state": {"method": "r²SCAN", "program": "dft", "energy_above_hull_meV_per_atom": 0, "magnetic_order": "ferromagnetic"}, "notes_on_the_results": {"notes": ["The free electrons' plasma energy is 4.41 eV (4.2 across c and 4.8 along c). The plasmon is given for light polarised along c, where the crystal conducts best. With the transitions between bands, the lowest plasmon lies at 8.09 eV, where that polarisation's ε₁ rises through zero and ε₂, with the free electrons' part, is 1.9.", "For light polarised along c, the ε₂ of the transitions between bands is already over 1 at 0.3 eV, the lowest energy that is looked at, so no onset is given. A clear window, in which it stays under 1 just above the plasmon, is looked for only where the plasmon lies under 5 eV.", "At 633 nm, depending on the polarisation, it reflects 61% across c and 64% along c, a contrast of 3 points.", "The absorption of a small sphere of it in water has no strong, clear peak between 0.5 and 5 eV, but rises to 78 μm² per μm³ by 5 eV. The sphere's plasmon needs ε₁ near −3.5 and a small ε₂."]}, "run_times": {"this_property": ["r²SCAN single point with independent-particle optics (6 atoms, 1,300 k-points, 56 empty bands, spin-polarised): 13 min on 4 vCPUs (AMD EPYC)."]}}